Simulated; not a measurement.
{"formula": "Cs2NbSeBr5", "space_group": "I4mm", "property": "Bader charges", "method": {"name": "r²SCAN+rVV10, with Bader's analysis of the density", "program": "our DFT code", "known_error": "In our tests on over 100 crystals, our DFT code's and VASP's mean charges of an element differed by 0.01 e in the median, and by about 0.3 e at most, in perchlorates, where our DFT code's match a calculation with all the electrons."}, "notes": ["Sites are numbered by element in the order of the structure's list, and are given only where an element's atoms differ by 0.05 e or more.", "A Bader charge is not an oxidation state: in a salt it's usually smaller, and in an alloy it also counts how the atoms share the space.", "Our own script averages the atoms' charges, and gives any maximum of the density on a bond between two like atoms of a non-metal or metalloid to those atoms.", "The remaining notes are on the crystal's structure and ground state.", "The gap of a halide in r²SCAN+rVV10 is typically 25 to 35% too narrow, by our tests."], "values": {"mean_charges_e": {"Cs": 0.85, "Nb": 2.03, "Se": -0.65, "Br": -0.61}, "charges_of_unlike_sites_e": {"Br1": -0.69, "Br2": -0.59}, "mean_basin_volumes_Å3": {"Cs": 36.2, "Nb": 12.7, "Se": 36.4, "Br": 36.2}}, "structure": {"cell": {"a": 7.501, "c": 10.771}, "sites": [["Cs", "4b", 0, 0.5, 0], ["Nb", "2a", 0, 0, 0.2256], ["Se", "2a", 0, 0, 0.01], ["Br", "2a", 0, 0, 0.4842], ["Br", "8c", 0.2419, 0.2419, 0.2512]], "relaxed_in": "r²SCAN+rVV10", "starting_structure": "a calculated one from the Alexandria database"}, "ground_state": {"method": "r²SCAN+rVV10", "program": "our DFT code", "energy_above_hull_meV_per_atom": 0, "magnetic_order": "none"}, "run_times": {"this_property": ["Our DFT code, r²SCAN+rVV10 single point with Bader charges (9 atoms, 5×5×5 k-mesh): 30 s on 4 vCPUs (Intel Xeon)."]}}